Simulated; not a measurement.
{"formula": "Na2CdCl4", "space_group": "Pbam", "property": "refractive index and optical absorption", "method": {"name": "r²SCAN by independent particles, moved to HSE06's gap, without excitons, local fields, phonons or spin–orbit coupling", "program": "dft", "known_error": "In our tests on 54 crystals with direct gaps over 1.2 eV, it missed the refractive index measured below the gap by 3% on average, while Abbe numbers were about a quarter too high, and absorption near the edge was often only half the measured."}, "notes": ["The onsets rest on HSE06's gap, which is too narrow in such halides, and leave out excitons, which lower a real edge and so take back part of that error. In our tests on five, that gap lay from 1.5 eV under the measured edge of absorption to 0.3 above it.", "The remaining notes are on the crystal's structure and ground state.", "The gap of a halide in r²SCAN is typically 25 to 35% too narrow, by our tests."], "caution": "The crystal's structure or ground state is in some doubt; see the notes after the results.", "values": {"refractive_index_at_long_wavelengths": 1.7, "electronic_permittivity": 2.9, "refractive_index_at_589_nm": 1.73, "refractive_index_at_589_nm_by_polarisation": {"along a": 1.72, "along b": 1.73, "along c": 1.73}, "birefringence_at_long_wavelengths": 0.007, "birefringence_at_589_nm": 0.008, "abbe_number": 40, "onset_of_direct_absorption_at_1_per_μm_eV": 5.43, "onset_above_band_gap_eV": 0.31, "onset_of_direct_absorption_at_10_per_μm_eV": 5.97, "direct_absorption_at_589_nm_per_μm": 0, "efficiency_of_an_ideal_solar_cell_0.5_μm_thick_by_direct_absorption_percent": 0.0}, "structure": {"cell": {"a": 7.002, "b": 11.986, "c": 3.928}, "sites": [["Na", "4g", 0.0877, 0.3178, 0], ["Cd", "2b", 0, 0, 0.5], ["Cl", "4g", 0.2478, 0.0434, 0], ["Cl", "4h", 0.1254, 0.7964, 0.5]], "relaxed_in": "r²SCAN", "starting_structure": "a calculated one from the Materials Project"}, "ground_state": {"method": "r²SCAN", "program": "dft", "energy_above_hull_meV_per_atom": 5, "magnetic_order": "none"}, "notes_on_the_results": {"notes": ["Every transition is moved up by 0.73 eV, which makes the least direct gap 5.15 eV, as in HSE06. The band gap in HSE06 is 5.12 eV, and without phonons nothing is absorbed between the two.", "The transition across r²SCAN's least direct gap, at Γ, is forbidden or nearly so: its Kane energy 2|p|²/m is under 0.01 eV. The first transition at that point whose mean Kane energy is 1 eV or more lies 0.25 eV higher.", "Some polarisation reaches 1 per μm at 5.39 eV, and at 5.56 eV all of them do, a spread of 0.17 eV. By axis, it is first reached at 5.54 eV along a, 5.39 eV along b and 5.56 eV along c.", "Up to 12 eV, the mean ε₂, smoothed, has peaks of 3.9 at 8.6 eV and 4.1 at 10.8 eV.", "The remaining notes are on the crystal's structure and ground state.", "Learned potentials relaxed some other structures of this formula and put them higher, and DFT didn't calculate them, so one may still be lower."]}, "run_times": {"this_property": ["HSE06 single point with band energies (14 atoms, 20 k-points, bands at 8 k-points): 21 s on 16 vCPUs (AMD EPYC).", "r²SCAN single point with independent-particle optics, 2 runs (14 atoms, 60 k-points): 15 s (1 k-point for the optics, 32 empty bands) and 4.0 min (62 empty bands) on 4 vCPUs (AMD EPYC).", "Together these used 23 vCPU-minutes."]}}